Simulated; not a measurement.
{"formula": "MnFe4Pd15", "space_group": "P4/mmm", "property": "relaxed structure and formation energy", "method": {"name": "r²SCAN", "program": "dft", "known_error": "On magnetic metals in our tests, it missed measured formation enthalpies by 0.08 eV per atom and volumes by 2% on average. Its competing phases and elements may have used any of our builds. Put on one zero, their energies agreed within 0.13 meV per atom in nine of ten, but about one magnetic run in fifty ended in another state."}, "notes": ["A learned potential took the relaxation's first steps, and DFT finished it. No distortion of lower symmetry was looked for, except any that an order of spins or orbitals brings, so the crystal may be unstable against one.", "The hull is built from a list of measured and predicted phases of these elements, in the same method. Most of those were relaxed by a learned potential and then loosely by DFT, which in a few left the potential's cell as it was.", "In our tests the cohesive energies of 22 transition metals missed by 0.4 eV per atom on average, and a compound carries its elements' errors in proportion.", "The states at the Fermi level are averaged over about 0.1 eV.", "A label such as Fe1 counts that element's sites, in the structure's order.", "Our list of phases has no other structure of this formula, so none was compared.", "r²SCAN puts the magnetic metals Cr, Fe and Co too low in energy beside many of their compounds, so one that has been made can seem unstable, most of all where that element is among its competing phases. In our tests, the formation energies of CoSb, Co₂P, Zr₂Co, HfCo₂, FeGe, FeSi and Cr₃Si lay about 0.1 to 0.2 eV per atom above measured ones, but those of Pt's alloys with Cr or Fe (CrPt₃, FePt, FePt₃ and Fe₃Pt) lay about as far below.", "r²SCAN can give a metal moments that are too large, or that the real one lacks, and can choose the wrong order."], "structure": {"cell": {"a": 3.866, "c": 19.352}, "sites": [["Mn", "1a", 0, 0, 0], ["Fe", "2g", 0, 0, 0.1998], ["Fe", "2g", 0, 0, 0.4002], ["Pd", "1c", 0.5, 0.5, 0], ["Pd", "2e", 0, 0.5, 0.5], ["Pd", "2h", 0.5, 0.5, 0.2019], ["Pd", "2h", 0.5, 0.5, 0.4006], ["Pd", "4i", 0, 0.5, 0.1028], ["Pd", "4i", 0, 0.5, 0.3012]], "relaxed_in": "r²SCAN", "before_relaxation": {"source": "a calculated one from the Alexandria database", "space_group": "P4/mmm", "cell": {"a": 3.91, "c": 19.37}, "sites": [["Mn", "1a", 0, 0, 0], ["Fe", "2g", 0, 0, 0.2001], ["Fe", "2g", 0, 0, 0.3993], ["Pd", "1c", 0.5, 0.5, 0], ["Pd", "2e", 0, 0.5, 0.5], ["Pd", "2h", 0.5, 0.5, 0.2018], ["Pd", "2h", 0.5, 0.5, 0.4007], ["Pd", "4i", 0, 0.5, 0.1025], ["Pd", "4i", 0, 0.5, 0.3014]]}}, "values": {"formation_energy_eV_per_atom": -0.201, "energy_above_hull_meV_per_atom": 1, "cohesive_energy_eV_per_atom": 4.37, "band_gap_eV": 0.0, "states_at_fermi_level_per_eV_per_atom": 0.53, "unenhanced_sommerfeld_coefficient_mJ_per_K2_per_mol_of_atoms": 1.25, "density_g_per_cm3": 10.76, "volume_Å3_per_atom": 14.46, "magnetic_order": "ferromagnetic", "kind_of_order_is_decided_in_this_method": true, "net_moment_μB_per_formula_unit": 22.55, "dimensions_of_bonding": 3, "is_polar": false, "nearest_neighbours_Å": {"Fe–Pd": 2.69, "Pd–Pd": 2.72, "Mn–Pd": 2.73}, "neighbours": {"Mn": "12 Pd (4 at 2.73 and 8 at 2.77 Å) [cuboctahedron]", "Fe1 and Fe2": "12 Pd at 2.69 to 2.75 Å [cuboctahedron]", "Pd1": "4 Mn at 2.73 Å and 8 Pd at 2.77 Å [cuboctahedron]", "Pd2, Pd3, Pd4 and Pd6": "8 Pd at 2.72 to 2.73 Å and 4 Fe at 2.72 to 2.75 Å [cuboctahedron]", "Pd5": "2 Fe at 2.69 Å, 8 Pd (2 at 2.72, 4 at 2.73 and 2 at 2.77 Å) and 2 Mn at 2.77 Å [cuboctahedron]"}, "shortest_distances_of_other_pairs_Å": {"Fe–Fe": 3.86, "Mn–Mn": 3.87, "Mn–Fe": 3.87}, "lowest_mixture_of_other_formulas": [{"formula": "Fe2Pd7", "space_group": "Fmmm", "share_of_atoms": 0.75, "formation_energy_eV_per_atom": -0.157, "structure_is_by_analogy": true}, {"formula": "MnPd2", "space_group": "Pnma", "share_of_atoms": 0.15, "formation_energy_eV_per_atom": -0.454, "structure_is_from": "the Materials Project"}, {"formula": "FePd2", "space_group": "I4/mmm", "share_of_atoms": 0.1, "formation_energy_eV_per_atom": -0.161, "structure_is_from": "Alexandria"}], "energy_above_that_mixture_meV_per_atom": 1}, "notes_on_the_results": {"notes": ["The formation energy is relative to antiferromagnetic δ-Mn (lower in r²SCAN than its usual form), ferromagnetic bcc Fe and fcc Pd (ferromagnetic in r²SCAN, unlike the real metal; the moments lower that metal by about 10 meV per Pd atom)."]}, "run_times": {"relaxation_and_ground_state": ["The learned potential PET-OMat, first guess at the structure, which DFT may not use (20 atoms): 6 s on 4 vCPUs (Intel Xeon).", "r²SCAN single point (20 atoms, 36 k-points, spin-polarised): 37 s on 4 vCPUs (Intel Xeon).", "r²SCAN single point, 32 runs (spin-polarised): from 18 s (20 atoms, 196 k-points, light settings) to 7.0 min (80 atoms, 64 k-points, light settings) on 16 vCPUs (Intel Xeon), summing to 32 min.", "r²SCAN relaxation, 2 runs (spin-polarised): 29 s (20 atoms, 128 k-points, 5 steps) and 2.4 min (40 atoms, 196 k-points, 4 steps) on 16 vCPUs (Intel Xeon).", "r²SCAN single point with band energies (20 atoms, 864 k-points, bands at 111 k-points, spin-polarised): 3.2 min on 16 vCPUs (Intel Xeon).", "Together these used 10 vCPU-hours."]}}